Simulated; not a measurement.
{"formula": "Ag2ZnSnTe4", "space_group": "I-4", "property": "point defect", "of": {"defect": "Ag vacancy", "site": ["Ag", "2a", 0, 0, 0]}, "method": {"name": "HSE06 supercell at one k-point, with the atoms held where r²SCAN+rVV10 left them after a search in PBEsol, and corrected for its size", "program": "VASP 6.6.1, with our DFT code for the band gap and the permittivities, and pydefect 0.10.1 for the correction"}, "notes": ["A shallow level's depth isn't the hybrid's own, since the model takes its mass and permittivity from the study in r²SCAN.", "The remaining notes are on the crystal's structure and ground state.", "The ground state's two gaps alone don't show whether spin–orbit coupling has inverted the bands.", "r²SCAN+rVV10 puts Cu's and Ag's filled d levels too high, so such a compound's gap is typically 0.6 to 1.1 eV too narrow, and can close.", "With spin–orbit coupling a gap in r²SCAN+rVV10 is usually too narrow, unless the bands are inverted, so it needn't be nearer the real one than the gap without."], "caution": "Some of these results are doubtful; see the notes after them.", "values": {"host_band_gap_eV": 0.88, "stable_charges": [0, -1], "transition_levels": [{"charges": "0/-1", "above_valence_band_eV": 0.04, "below_conduction_band_eV": 0.84, "kind": "shallow acceptor"}]}, "structure": {"cell": {"a": 6.388, "c": 12.38}, "sites": [["Ag", "2a", 0, 0, 0], ["Ag", "2c", 0, 0.5, 0.25], ["Zn", "2b", 0, 0, 0.5], ["Sn", "2d", 0, 0.5, 0.75], ["Te", "8g", 0.241, 0.2419, 0.3806]], "relaxed_in": "r²SCAN+rVV10", "starting_structure": "a calculated one, made by putting other elements into a structure from the Materials Project or the Crystallography Open Database and relaxing it with the learned potential PET-OMat"}, "ground_state": {"method": "r²SCAN+rVV10", "program": "our DFT code", "energy_above_hull_meV_per_atom": 18, "magnetic_order": "none"}, "notes_on_the_results": {"notes": ["Charges from +1 to −1 were calculated, in a supercell of 48 atoms whose images lie 11.8 Å apart. There, at one mean-value k-point, away from Γ, VASP relaxed seven defect structures with PBEsol, and then, with r²SCAN+rVV10, the best at each charge that the defect held. A relaxation stops, often at its first step in the second functional, once it is predicted to gain under 4 meV more in the first or 8 meV in the second, and that gain is counted. One that runs out of steps may have up to 50 meV left. The size correction (after Kumagai and Oba) uses a static permittivity of 11.2 to 11.9 by axis, from our DFT code's perturbation theory with r²SCAN. That functional gives this crystal a direct gap of only 0.45 eV, so the permittivity is a rough one, from a coarse k-mesh that avoids the points of high symmetry. Of two sites it is on the one that is lowest at a charge of −1, by 0.07 eV in PBEsol. Its other charges were started only there, and on another site its levels may differ.", "VASP then ran HSE06 on two of the defect's structures and on the perfect cell, with the atoms held. Those are the states that were stable in r²SCAN or might become so, and the hybrid hasn't tested any other charge. The valence-band top is the perfect cell's highest level, moved by r²SCAN's step from its k-point to the true top, and the gap of 0.9 eV is HSE06's by our DFT code. These values leave out spin–orbit coupling, which narrows the ground state's gap by 0.18 eV.", "As the Fermi level rises through the gap, the defect's charge goes from 0 to −1. (0/−1) is shallow: no deeper state of its hole was found, and a hydrogen-like model with a calculated band mass of 0.41 free-electron masses binds it by roughly 0.043 eV. No positive state was found to be stable in the gap.", "Counting from the valence-band top, the study from r²SCAN+rVV10's energies, in the same gap, has (0/−1) shallow, about 0.043 eV from the valence-band top by a hydrogen-like model.", "At a charge of −1, its 4 nearest Te (at first 2.76 Å away) move about 0.25 Å inwards.", "In HSE06 some of the charge is in a band at a charge of 0, so that state is left out.", "These further numbers aren't settled. A state at a charge of 0 isn't counted, since some of the charge is in a band. If it is counted, then by HSE06's own states, at 0 and −1, (0/−1) lies 0.04 eV inside the valence band. The energy of so spread a hole depends on the cell. At its one k-point, the perfect crystal's highest filled level lies 0.22 eV below the valence-band top, and the hole gains up to 0.09 eV by exchange with itself."], "on_the_method": {"known_error": "This sort of defect wasn't checked systematically, but donors' levels deeper than 0.1 eV were 0.3 eV from measured ones on average, and anion vacancies' 0.5 eV."}}, "run_times": {"this_property": ["Our DFT code, r²SCAN single point, 2 runs (8 atoms): 10 s (36 k-points) and 22 s (144 k-points) on 4 vCPUs.", "Our DFT code, r²SCAN single point with band energies, 2 runs (8 atoms, 5×5×5 k-mesh): 15 s (bands at 3 k-points) and 41 s (bands at 80 k-points) on 4 vCPUs.", "Our DFT code, HSE06 single point with band energies (8 atoms, 75 k-points, bands at 1 k-point): 80 s on 16 vCPUs (AMD EPYC).", "Our DFT code, HSE06 single point (8 atoms, 75 k-points): 65 s on 16 vCPUs (AMD EPYC).", "Our DFT code, r²SCAN single point with band energies (8 atoms, 75 k-points, bands at 4 k-points): 7 s on 4 vCPUs (Intel Xeon 6975P-C).", "Our DFT code, r²SCAN DFPT permittivity and Born charges with their ground state (8 atoms, 32 k-points): 1.8 min on 16 vCPUs (AMD EPYC).", "Our DFT code, r²SCAN DFPT Γ-point phonons with their ground state (8 atoms, 32 k-points): 62 min on 4 vCPUs (Intel Xeon Platinum 8488C).", "pydefect, finite-size charge corrections, 7 runs: 2 to 3 s each on 4 vCPUs (AMD EPYC), summing to 20 s.", "Its runs, timed or not, include those on the perfect crystal, and the semilocal search for the defect's structures."]}}